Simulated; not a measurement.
{"formula": "NaCr3O8", "space_group": "C2/m", "property": "infrared spectrum", "method": {"name": "r²SCAN+U (U = 1 eV on Cr), from the harmonic vibrations at Γ and the Born charges, with those charges from Berry phases, and with the electronic permittivity in HSE06", "program": "dft", "known_error": "In our tests of r²SCAN on 200 measured infrared and Raman lines of 41 crystals, half of the frequencies were within 1.6% and nine in ten within 7%, soft ones worst, but no intensity was compared with a measurement; none of those tests was on a magnet."}, "notes": ["In our tests HSE06's electronic permittivity was 5% below the measured one in MnO, and 7 to 25% below PBEsol+U's in four oxides.", "By symmetry, the optical modes are 9Ag + 6Bg, seen in Raman spectra alone; and 7Au + 11Bu, seen in infrared spectra alone.", "Only a few kinds of bond are examined in naming a mode's motion, so it may also stretch others.", "The magnetic order has less symmetry than the atoms, and the modes are averaged over its domains, so any splitting that it causes is left out.", "The lines are at their harmonic, transverse frequencies. Stability away from Γ wasn't calculated. Intensities are areas, averaged over directions and for a mole of the formula as it's written. A relative one has the largest as 100, and is null where symmetry forbids the line. Brackets give the direction of the field that is absorbed. Only the main shares of the kinetic energy are given.", "The remaining notes are on the crystal's structure and ground state.", "In our tests on oxides, the gap in r²SCAN with a U missed measured ones by 0.5 eV on average, and was about as often too wide as too narrow.", "r²SCAN+U can choose the wrong magnetic order, or give one to a crystal that really has none."], "values": {"infrared_active_lines": 18, "strongest_line_cm-1": 806, "its_intensity_km_per_mol": 3509, "total_intensity_km_per_mol": 9758, "highest_polar_longitudinal_frequency_cm-1": 1066, "lines": [{"frequency_cm-1": 118, "symmetry": "Au (∥ b)", "relative_intensity": 1, "raman_active": false, "kinetic_energy": "Na 66%, O 31%"}, {"frequency_cm-1": 120, "symmetry": "Ag", "relative_intensity": null, "raman_active": true, "kinetic_energy": "O 67%, Cr 33%"}, {"frequency_cm-1": 125, "symmetry": "Bg", "relative_intensity": null, "raman_active": true, "kinetic_energy": "O 97%"}, {"frequency_cm-1": 135, "symmetry": "Bu (⊥ b)", "relative_intensity": 0, "raman_active": false, "kinetic_energy": "Na 53%, O 35%"}, {"frequency_cm-1": 152, "symmetry": "Bg", "relative_intensity": null, "raman_active": true, "kinetic_energy": "O 64%, Cr 36%"}, {"frequency_cm-1": 164, "symmetry": "Ag", "relative_intensity": null, "raman_active": true, "kinetic_energy": "O 57%, Cr 43%"}, {"frequency_cm-1": 172, "symmetry": "Au (∥ b)", "relative_intensity": 0, "raman_active": false, "kinetic_energy": "O 70%, Na 24%"}, {"frequency_cm-1": 175, "symmetry": "Bu (⊥ b)", "relative_intensity": 2, "raman_active": false, "kinetic_energy": "Na 58%, O 32%"}, {"frequency_cm-1": 226, "symmetry": "Bu (⊥ b)", "relative_intensity": 3, "raman_active": false, "kinetic_energy": "Na 69%, O 24%"}, {"frequency_cm-1": 231, "symmetry": "Au (∥ b)", "relative_intensity": 0, "raman_active": false, "kinetic_energy": "O 95%"}, {"frequency_cm-1": 246, "symmetry": "Bg", "relative_intensity": null, "raman_active": true, "kinetic_energy": "O 95%"}, {"frequency_cm-1": 282, "symmetry": "Bu (⊥ b)", "relative_intensity": 8, "raman_active": false, "kinetic_energy": "Cr 76%, O 21%"}, {"frequency_cm-1": 291, "symmetry": "Ag", "relative_intensity": null, "raman_active": true, "kinetic_energy": "O 73%, Cr 27%"}, {"frequency_cm-1": 296, "symmetry": "Au (∥ b)", "relative_intensity": 16, "raman_active": false, "kinetic_energy": "Cr 61%, O 38%"}, {"frequency_cm-1": 359, "symmetry": "Bu (⊥ b)", "relative_intensity": 1, "raman_active": false, "kinetic_energy": "O 87%"}, {"frequency_cm-1": 377, "symmetry": "Bu (⊥ b)", "relative_intensity": 2, "raman_active": false, "kinetic_energy": "Cr 57%, O 43%"}, {"frequency_cm-1": 378, "symmetry": "Ag", "relative_intensity": null, "raman_active": true, "kinetic_energy": "O 95%"}, {"frequency_cm-1": 386, "symmetry": "Au (∥ b)", "relative_intensity": 2, "raman_active": false, "kinetic_energy": "O 82%, Cr 18%"}, {"frequency_cm-1": 404, "symmetry": "Ag", "relative_intensity": null, "raman_active": true, "kinetic_energy": "O 84%, Cr 16%"}, {"frequency_cm-1": 404, "symmetry": "Bg", "relative_intensity": null, "raman_active": true, "kinetic_energy": "O 94%"}, {"frequency_cm-1": 422, "symmetry": "Bu (⊥ b)", "relative_intensity": 6, "raman_active": false, "kinetic_energy": "O 70%, Cr 30%"}, {"frequency_cm-1": 435, "symmetry": "Bg", "relative_intensity": null, "raman_active": true, "kinetic_energy": "O 82%, Cr 18%"}, {"frequency_cm-1": 451, "symmetry": "Au (∥ b)", "relative_intensity": 11, "raman_active": false, "kinetic_energy": "O 78%, Cr 22%"}, {"frequency_cm-1": 463, "symmetry": "Ag", "relative_intensity": null, "raman_active": true, "kinetic_energy": "O 87%"}, {"frequency_cm-1": 480, "symmetry": "Bu (⊥ b)", "relative_intensity": 8, "raman_active": false, "kinetic_energy": "O 70%, Cr 30%"}, {"frequency_cm-1": 806, "symmetry": "Au (∥ b)", "relative_intensity": 100, "raman_active": false, "kinetic_energy": "O 63%, Cr 37%", "motion": "stretches Cr–O"}, {"frequency_cm-1": 827, "symmetry": "Bg", "relative_intensity": null, "raman_active": true, "kinetic_energy": "O 68%, Cr 32%", "motion": "stretches Cr–O"}, {"frequency_cm-1": 832, "symmetry": "Bu (⊥ b)", "relative_intensity": 52, "raman_active": false, "kinetic_energy": "O 79%, Cr 21%", "motion": "stretches Cr–O"}, {"frequency_cm-1": 863, "symmetry": "Ag", "relative_intensity": null, "raman_active": true, "kinetic_energy": "O 82%, Cr 18%", "motion": "stretches Cr–O"}, {"frequency_cm-1": 915, "symmetry": "Bu (⊥ b)", "relative_intensity": 36, "raman_active": false, "kinetic_energy": "O 80%, Cr 20%", "motion": "stretches Cr–O"}, {"frequency_cm-1": 944, "symmetry": "Ag", "relative_intensity": null, "raman_active": true, "kinetic_energy": "O 86%", "motion": "stretches Cr–O"}, {"frequency_cm-1": 1007, "symmetry": "Bu (⊥ b)", "relative_intensity": 30, "raman_active": false, "kinetic_energy": "O 75%, Cr 25%", "motion": "stretches Cr–O"}, {"frequency_cm-1": 1043, "symmetry": "Ag", "relative_intensity": null, "raman_active": true, "kinetic_energy": "O 70%, Cr 30%", "motion": "stretches Cr–O"}]}, "structure": {"cell": {"a": 8.458, "b": 5.468, "c": 6.801, "beta": 89.5}, "sites": [["Na", "2a", 0, 0, 0], ["Cr", "2c", 0, 0, 0.5], ["Cr", "4i", 0.3608, 0, 0.274], ["O", "4i", 0.2263, 0, 0.4481], ["O", "4i", 0.2811, 0, 0.0637], ["O", "8j", 0.0274, 0.2478, 0.7061]], "relaxed_in": "r²SCAN+U (U = 1 eV on Cr)", "starting_structure": "a calculated one from the Materials Project"}, "ground_state": {"method": "r²SCAN+U", "program": "dft", "energy_above_hull_meV_per_atom": 0, "magnetic_order": "antiferromagnetic"}, "notes_on_the_results": {"notes": ["The Born charges, as means over directions and each element's atoms, are 1.27 for Na, 3.76 for Cr and −1.57 for O. A line's dipole needn't follow from the mean Born charges, since their principal values run from 2.41 to 5.05 for Cr and from −4.27 to −0.40 for O."]}, "run_times": {"this_property": ["r²SCAN+U finite-difference Γ-point phonons with their ground state (24 atoms, 54 k-points, spin-polarised): 10 min on 16 vCPUs (AMD EPYC).", "r²SCAN+U single point with Berry-phase polarisation, 37 runs (24 atoms, 96 k-points, spin-polarised): 16 to 59 s each on 16 vCPUs (AMD EPYC), summing to 24 min.", "HSE06 single point (24 atoms, 16 k-points, spin-polarised): 37 s on 16 vCPUs (AMD EPYC).", "HSE06 DFPT permittivity and Born charges with their ground state (24 atoms, 16 k-points, further k-points of its own for the field's response, spin-polarised): 5.2 min on 32 vCPUs (AMD EPYC).", "Together these used 12 vCPU-hours."]}}